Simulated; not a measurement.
{"formula": "LiV4O10", "space_group": "P1", "property": "effective masses", "method": {"name": "r²SCAN+U without spin–orbit coupling or phonons, as the bare bands' conductivity masses, averaged over each edge's carriers at 300 K", "program": "The DFT code and BoltzTraP2 26.3.1"}, "notes": ["A carrier's mass is the harmonic mean over directions.", "The distance to the next band is the least at one k-point, among the states within 0.1 eV of the edge.", "The moments are held in their order, which a real crystal may have lost at 300 K. Another order, even of nearly the same energy, can halve or double a heavy mass.", "Values are capped at 50 mₑ. A heavier mass is only rough, and the interpolation's noise can make it far too light.", "These masses can depend strongly on the U, and with the same U two codes differed by a quarter in one of our tests. Real carriers in such a crystal may hop as small polarons, which are left out.", "The remaining notes are on the crystal's structure and ground state.", "r²SCAN+U can choose the wrong magnetic order, or give one to a crystal that really has none.", "A U can give moments to a compound with one d electron that really has none, as it does the metal SrVO₃, and VO₂, whose ions really pair."], "caution": "Some of these results are doubtful; see the notes after them.", "values": {"electron_mass_mₑ": 3.7, "electron_masses_by_direction_mₑ": {"at 4° from [110]": 1.9, "at 6° from [1−10]": 3.7, "normal to the ab plane": "over 50"}, "electron_density_of_states_mass_mₑ": 5.7, "effective_density_of_conduction_states_at_300_K_per_cm3": 3.4e+20, "distance_to_the_next_conduction_band_of_its_spin_eV": 0.04, "hole_mass_mₑ": 21, "hole_masses_by_direction_mₑ": {"along b": 7.3, "at 17° from a": "over 50", "at 3° from the normal to the ab plane": "over 50"}, "hole_density_of_states_mass_mₑ": 15, "effective_density_of_valence_states_at_300_K_per_cm3": 1.4e+21, "distance_to_the_next_valence_band_of_its_spin_eV": 1.52}, "structure": {"cell": {"a": 5.608, "b": 6.65, "c": 7.168, "alpha": 78.68, "beta": 54.94, "gamma": 73.75}, "sites": [["Li", "1a", 0, 0, 0], ["V", "1a", 0.3613, 0.2449, 0.4671], ["V", "1a", 0.5949, 0.6916, 0.584], ["V", "1a", 0.717, 0.1366, 0.682], ["V", "1a", 1.2488, 0.7918, 0.3688], ["O", "1a", 0.254, 0.5166, 0.4247], ["O", "1a", 0.245, 0.7586, 0.7783], ["O", "1a", 0.3274, 0.1839, 0.7245], ["O", "1a", 0.6096, 0.7613, 0.3252], ["O", "1a", 0.7148, 0.1753, 0.2849], ["O", "1a", 0.711, 0.4306, 0.6027], ["O", "1a", 0.8172, 0.8434, 0.5878], ["O", "1a", 0.6883, 0.1089, 0.9194], ["O", "1a", 1.1552, 0.0853, 0.458], ["O", "1a", 1.2808, 0.8384, 0.1311]], "relaxed_in": "r²SCAN+U (U = 1 eV on V)", "starting_structure": "a calculated one from the Materials Project"}, "ground_state": {"method": "r²SCAN+U", "program": "dft", "energy_above_hull_meV_per_atom": 50, "magnetic_order": "antiferromagnetic", "kind_of_order_is_decided_in_this_method": false}, "notes_on_the_results": {"notes": ["Electrons: 1.87 mₑ at 4° from [110], 3.74 at 6° from [1−10] and 250 normal to the ab plane, with a harmonic mean of 3.72. Their density-of-states mass, with all bands and valleys, is 5.68 mₑ. At the edge's own wavevector, the next band of its spin lies 0.22 eV higher. Among the states within 0.1 eV of the edge, that vertical distance falls to about 0.04 eV.", "Holes: 7.34 mₑ along b, 190 at 17° from a and 960 at 3° from the normal to the ab plane, with a harmonic mean of 21.0. Their density-of-states mass, with all bands and valleys, is 14.5 mₑ. At the edge's own wavevector, the next band of its spin lies 1.95 eV lower. Among the states within 0.1 eV of the edge, that vertical distance falls to about 1.52 eV.", "The gap of these bands, 0.83 eV, is well under HSE06's, 2.07, but HSE06 can overstate the gaps of such compounds, so either may be the nearer.", "The magnetic cell is twice as large as the crystal's primitive cell. That folds the bands, so the next band can be the same one, brought from another wavevector.", "The remaining notes are on the crystal's structure and ground state.", "The crystal's relaxation moved far from the starting structure.", "The magnetic order is undecided, since the lowest states are too close to rank with confidence.", "The gap depends on the order: in r²SCAN+U and on the same k-points, another state, with a net moment of 1.0 μB per formula unit, has a gap that is 0.11 eV narrower."], "on_the_method": {"known_error": "We have no test on magnets or on bands as narrow as its electrons' and holes', whose masses depend strongly on the functional and the U, and whose real carriers often hop as small polarons."}}, "run_times": {"this_property": ["r²SCAN+U single point with band energies, 5 runs (30 atoms, 112 k-points, spin-polarised): from 93 s (bands at 78 k-points) to 5.7 min (bands at 320 k-points) on 16 vCPUs (Intel Xeon), summing to 18 min.", "BoltzTraP2, band interpolation and Boltzmann transport (30 atoms, 6 bands, 407 irreducible k-points): 4 s on 4 vCPUs (AMD EPYC).", "Together these used 4.8 vCPU-hours."]}}